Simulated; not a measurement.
{"formula": "Th2NpN5", "space_group": "C2/c", "property": "band gap", "method": {"name": "HSE06, without phonons or spin–orbit coupling, but for the values that name the coupling", "program": "dft", "known_error": "In our three tests on gaps that end in an empty f level, HSE06 without spin–orbit coupling lay 0 to 1.1 eV above the measured optical gap."}, "notes": ["The change that spin–orbit coupling makes to the gap is from HSE06 made self-consistent with it.", "Coordinates of k are in the reciprocal axes of the conventional cell.", "The remaining notes are on the crystal's structure and ground state.", "The ground state's two gaps alone don't show whether spin–orbit coupling has inverted the bands."], "values": {"band_gap_eV": 1.91, "gap_type": "direct", "valence_top_at": "zone-boundary point k = (1, 0, 0)", "conduction_bottom_at": "zone-boundary point k = (1, 0, 0)", "least_direct_gap_eV": 1.91, "band_gap_with_spin_orbit_eV": 1.55, "least_direct_gap_with_spin_orbit_eV": 1.55}, "structure": {"cell": {"a": 11.782, "b": 5.646, "c": 7.923, "beta": 110.58}, "sites": [["Th", "8f", 0.1686, 0.4662, 0.3292], ["Np", "4a", 0, 0, 0], ["N", "4e", 0, 0.1714, 0.25], ["N", "8f", 0.1294, 0.2272, 0.0273], ["N", "8f", 0.156, 0.2511, 0.6009]], "relaxed_in": "r²SCAN", "starting_structure": "a calculated one from the Alexandria database"}, "ground_state": {"method": "r²SCAN", "program": "dft", "energy_above_hull_meV_per_atom": 65, "band_gap_eV": 0.76, "band_gap_with_spin_orbit_eV": 0.55, "magnetic_order": "none"}, "notes_on_the_results": {"notes": ["The valence bands are as high at a point near k = (0.96, 0, −0.11), to within 0.01 eV."]}, "run_times": {"this_property": ["HSE06 single point with band energies, 3 runs (16 atoms): from 3.2 min (30 k-points, bands at 6 k-points) to 6.2 min (75 k-points, bands at 7 k-points) on 16 vCPUs (Intel Xeon), summing to 14 min.", "HSE06+SOC single point with band energies (16 atoms, 50 k-points, bands at 2 k-points): 15 min on 32 vCPUs (Intel Xeon).", "Together these used 12 vCPU-hours."]}}